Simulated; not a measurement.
{"title": "SiCl₄(g) → SiCl₃* + Cl*, at neighbouring atoms of two dimers in one row (bare Si and bare Ge) on otherwise H-covered Si(001)-2×1", "sort": "dissociative adsorption", "process": "epitaxy on Si from the vapour, or its doping, pretreatment or contamination", "equation": "SiCl₄(g) → SiCl₃* + Cl*", "surface": "H-covered Si(001)-2×1: rows of dimers, eight to a cell. Each dangling bond bears H, except at the reacting site. The site is neighbouring atoms of two dimers in one row (Si and Ge), which are bare. What it costs to uncover a site isn't counted. In the equation, * marks a group on the surface.", "molecules": ["silicon tetrachloride"], "series": [{"series": "dissociative adsorption, as the reaction changes (crystal: Si; face: (001)-2×1; cover of the other sites: H; at neighbouring atoms of two dimers in one row (bare Si and bare Ge))", "what_changes": "the reaction", "here": "SiCl₄(g) → SiCl₃* + Cl*"}, {"series": "dissociative adsorption, as the site changes (reaction: SiCl₄(g) → SiCl₃* + Cl*; crystal: Si; face: (001)-2×1; cover of the other sites: H; site's atoms: Si and Ge)", "what_changes": "the site", "here": "at neighbouring atoms of two dimers in one row (bare Si and bare Ge)"}, {"series": "dissociative adsorption, as the site's atoms change (reaction: SiCl₄(g) → SiCl₃* + Cl*; crystal: Si; face: (001)-2×1; cover of the other sites: H; site: neighbouring atoms of two dimers in one row)", "what_changes": "the site's atoms", "here": "at neighbouring atoms of two dimers in one row (bare Si and bare Ge)"}], "method": {"slab": "The slab has 7 atomic layers, and was built at the bulk's r²SCAN+rVV10 lattice constants. Its lowest two layers are held, as is the underside's ending of H. The top's reconstruction and cover were chosen, and weren't tested against others. For this record DFT relaxed all but the 64 held atoms of the slab's 158 (GeSi₁₁₁H₄₆), in a periodic cell of 15.37 by 15.37 Å at 90° (2.36 nm²) that is 27.5 Å high.", "dft": "Plane-wave PAW DFT in our DFT code, with a cutoff of 510 eV (around which the plane waves fade out), the single k-point (0.25, 0.25), Gaussian smearing of 0.02 eV and a dipole correction. Each gas is one molecule in a box, at the same cutoff. Structures were converged on r²SCAN+rVV10's own forces, to 0.03 eV/Å unless a doubt says otherwise, by our optimiser, in which a learned potential only chooses the next point. Each energy is then a single point with a search for lower electronic states, magnetic ones included. The values in HSE06-D3(BJ), rev-vdW-DF2 and RPBE are such single points on r²SCAN+rVV10's structures, and not those methods' own minima or saddles. RPBE has no dispersion term, so can put a state that dispersion binds, as it does a large adsorbed molecule, far too high.", "search": "Paths were searched with the potential PET-MAD (PET-MAD-S 1.6, learned from r²SCAN without spin), with D3(BJ) added. From 2 choices of reacting atoms it relaxed 97 poses with the bonds half made, tried to climb from 4 of them to saddles, and drove the bonds from 10 other starts, and found 10 paths, repeats included. The choices were of these sorts: SiCl₃ goes to the Si atom and Cl to the Ge atom; SiCl₃ goes to the Ge atom and Cl to the Si atom. DFT puts this surface lowest with opposed spins on its two bare atoms, but the potential knows no spin and searched on the closed shell's structure, so a radical's route could have been missed. One of the lowest paths was then tried in DFT. Each saddle has a negative curvature in DFT, and was followed down on both sides. A lower path, or another reaction altogether, may exist. Any barrier between the gas and the path's start wasn't searched for in DFT.", "zero_point_terms": "They are harmonic, from the vibrations of 14 atoms at and around the reacting bonds, with all the others held. Each is for r²SCAN+rVV10's own states, and needn't suit a method whose value is between others."}, "known_errors": ["This sort of step missed our check against measurements. Against 3 measured activation energies of hydrides' and HCl's sticking on Si(001) and Ge(001), with zero-point terms added and the lowest of our mechanisms for each, r²SCAN+rVV10 was off by 0.33 eV on average (98% of their mean size), and too low in each. On the same structures the error was 0.26 eV (77%) in HSE06-D3(BJ), 0.21 eV (62%) in rev-vdW-DF2, 0.19 eV (57%) in RPBE. An apparent activation energy of sticking is only a rough measure of the saddle's energy from the gas.", "In 94 random steps of this kind, a second search with two to four times the tries found a path more than 0.1 eV lower, or one with no barrier, in 6, where barriers averaged 1.0 eV. Six slower ones hadn't ended, and neither search can find a mechanism that wasn't among its routes.", "On our structures, mostly of non-metals, VASP's single points repeated 133 of r²SCAN+rVV10's barriers to 0.008 eV on average (1% of their mean size), and 159 reaction energies to 0.012 eV (1%). A finer k-mesh moved such values by under 0.01 eV on average (under 1%), and by 0.17 eV at most.", "Energies are electronic ones, extrapolated to no smearing, with no zero-point, thermal or entropy terms and no spin–orbit coupling. They hold for this slab and coverage, and the slab's size wasn't varied for this case."], "reacting_bonds": {"site_and_mechanism": "SiCl₃ goes to the Ge atom and Cl to the Si atom", "bonds_to_form": ["Si159–Ge15", "Cl160–Si11"], "bonds_to_break": ["Si159–Cl160"]}, "outcome": "One saddle was found on the path.", "values": [{"quantity": "barrier", "definition": "The energy of the saddle less that of the path's start.", "eV": {"r²SCAN+rVV10": 0.38, "HSE06-D3(BJ)": 0.35, "rev-vdW-DF2": 0.17, "RPBE": 0.44}, "agreement": "The slab's 3 methods with dispersion span 0.21 eV, or 55% of r²SCAN+rVV10's value.", "zero_point_term_to_add_eV": {"r²SCAN+rVV10": -0.01}}, {"quantity": "saddle's energy from the gas", "definition": "The energy of the saddle less that of the reactants apart. It's negative where the saddle lies below the gas's level.", "eV": {"r²SCAN+rVV10": 0.04, "HSE06-D3(BJ)": -0.14, "rev-vdW-DF2": -0.17, "RPBE": 0.65}, "agreement": "The slab's 3 methods with dispersion disagree on the sign, and span 0.21 eV. RPBE, without dispersion, has the same sign as r²SCAN+rVV10.", "zero_point_term_to_add_eV": {"r²SCAN+rVV10": 0.0}}, {"quantity": "reverse barrier", "definition": "The energy of the saddle less that of the path's end.", "eV": {"r²SCAN+rVV10": 2.49, "HSE06-D3(BJ)": 2.6, "rev-vdW-DF2": 2.27, "RPBE": 2.25}, "agreement": "The slab's 3 methods with dispersion span 0.33 eV, or 13% of r²SCAN+rVV10's value.", "zero_point_term_to_add_eV": {"r²SCAN+rVV10": -0.03}}, {"quantity": "largest rise", "definition": "Each method's own largest rise from one state to a later one, between the reactants and the products, among the states that it calculated. In r²SCAN+rVV10 it's from the path's start to the saddle.", "eV": {"r²SCAN+rVV10": 0.38, "HSE06-D3(BJ)": 0.35, "rev-vdW-DF2": 0.17, "RPBE": 0.65}, "agreement": "The slab's 3 methods with dispersion span 0.21 eV, or 55% of r²SCAN+rVV10's value.", "zero_point_term_to_add_eV": {"r²SCAN+rVV10": -0.01}}, {"quantity": "adsorption energy", "definition": "The energy of the path's start less that of the reactants apart. It's negative where the gas binds, before it reacts. Only places near the reacting sites were searched.", "eV": {"r²SCAN+rVV10": -0.34, "HSE06-D3(BJ)": -0.49, "rev-vdW-DF2": -0.34, "RPBE": 0.2}, "agreement": "The slab's 3 methods with dispersion agree on the sign, and span 0.15 eV, or 44% of r²SCAN+rVV10's value. RPBE, without dispersion, has the opposite sign to r²SCAN+rVV10.", "zero_point_term_to_add_eV": {"r²SCAN+rVV10": 0.01}}, {"quantity": "reaction energy", "definition": "The energy of the path's end less that of the reactants apart. It's negative where the step releases energy. The product is the minimum in which this path ends, and may not be the lowest.", "eV": {"r²SCAN+rVV10": -2.45, "HSE06-D3(BJ)": -2.73, "rev-vdW-DF2": -2.44, "RPBE": -1.6}, "agreement": "The slab's 3 methods with dispersion agree on the sign, and span 0.29 eV, or 12% of r²SCAN+rVV10's value. RPBE, without dispersion, has the same sign as r²SCAN+rVV10.", "zero_point_term_to_add_eV": {"r²SCAN+rVV10": 0.03}}], "rate_constants": {"about": "log₁₀ of rates in s⁻¹ over one saddle at one site, by harmonic transition-state theory. Each takes its method's energies, and r²SCAN+rVV10's quantum vibrations of the atoms that the zero-point terms cover, with those under 50 cm⁻¹ raised to that. The spread is that of the methods with dispersion. It isn't the whole error, since tunnelling, other paths, anharmonic motion and the other atoms' entropy are left out. None is given where a barrier is too low for the theory, or from a molecule that the method binds by under 3kT. They haven't been checked against measurements, and aren't rates of growth or etching.", "tables": [{"of": "From the gas over the saddle. It's for a free site and an ideal gas at 1 Torr, and holds while adsorbed molecules mostly desorb again. None is given where they would mostly fill the site.", "rates": [{"celsius": 400, "log10_per_second": {"r²SCAN+rVV10": 0.8, "HSE06-D3(BJ)": 2.2, "rev-vdW-DF2": 2.4, "RPBE": -3.7}, "spread_in_decades": 1.6}, {"celsius": 600, "log10_per_second": {"r²SCAN+rVV10": 1.1, "HSE06-D3(BJ)": 2.2, "rev-vdW-DF2": 2.4, "RPBE": -2.4}, "spread_in_decades": 1.3}, {"celsius": 800, "log10_per_second": {"r²SCAN+rVV10": 1.3, "HSE06-D3(BJ)": 2.2, "rev-vdW-DF2": 2.4, "RPBE": -1.5}, "spread_in_decades": 1.1}, {"celsius": 1000, "log10_per_second": {"r²SCAN+rVV10": 1.5, "HSE06-D3(BJ)": 2.2, "rev-vdW-DF2": 2.4, "RPBE": -0.9}, "spread_in_decades": 0.9}]}, {"of": "From the path's start over the saddle. The molecule can desorb instead, so this doesn't rank gases by how readily they react.", "rates": [{"celsius": 400, "log10_per_second": {"r²SCAN+rVV10": 9.4, "HSE06-D3(BJ)": 9.7, "rev-vdW-DF2": 11.0, "RPBE": null}, "spread_in_decades": 1.6}, {"celsius": 600, "log10_per_second": {"r²SCAN+rVV10": 10.1, "HSE06-D3(BJ)": 10.2, "rev-vdW-DF2": 11.3, "RPBE": null}, "spread_in_decades": 1.2}, {"celsius": 800, "log10_per_second": {"r²SCAN+rVV10": 10.5, "HSE06-D3(BJ)": 10.6, "rev-vdW-DF2": 11.5, "RPBE": null}, "spread_in_decades": 1.0}, {"celsius": 1000, "log10_per_second": {"r²SCAN+rVV10": 10.8, "HSE06-D3(BJ)": 10.9, "rev-vdW-DF2": 11.6, "RPBE": null}, "spread_in_decades": 0.8}]}, {"of": "Backwards from the path's end over the saddle.", "rates": [{"celsius": 400, "log10_per_second": {"r²SCAN+rVV10": -5.7, "HSE06-D3(BJ)": -6.5, "rev-vdW-DF2": -4.1, "RPBE": -3.9}, "spread_in_decades": 2.4}, {"celsius": 600, "log10_per_second": {"r²SCAN+rVV10": -1.5, "HSE06-D3(BJ)": -2.1, "rev-vdW-DF2": -0.2, "RPBE": 0.0}, "spread_in_decades": 1.9}, {"celsius": 800, "log10_per_second": {"r²SCAN+rVV10": 1.2, "HSE06-D3(BJ)": 0.7, "rev-vdW-DF2": 2.3, "RPBE": 2.4}, "spread_in_decades": 1.6}, {"celsius": 1000, "log10_per_second": {"r²SCAN+rVV10": 3.1, "HSE06-D3(BJ)": 2.6, "rev-vdW-DF2": 3.9, "RPBE": 4.0}, "spread_in_decades": 1.3}]}]}, "states": {"about": "All of these are r²SCAN+rVV10's, unless a key names another method. An atom's number is its place in the cell, and a bonded neighbour is any atom within about 1.3 times the sum of the covalent radii, which at a saddle can be a mere contact. Energies count from the surface before the step, with any arriving gas far away. An imaginary wavenumber is from DFT's curvature along a direction that the optimiser's model gave, so its size is a lower limit. Stiff vibrations are the harmonic ones above 1300 cm⁻¹, of the atoms around the reacting bonds alone. Bader's charges are left out where their basins were doubtful, and on a slab with covalent bonds between like atoms, where their signs can mislead. Löwdin's are on another scale, and are too positive by the electrons that their orbitals miss, as their mean shows. Atoms' moments are Hirshfeld's. A slab's gap and edges are those of the whole thin slab at its k-points, surface states and underside included, so they aren't the material's own. Those points omit Γ, so they can overstate even the slab's gap, and serve only to compare states. Where a molecule has no bound empty level, its LUMO is a state of its box. The dipole is the whole cell's, and is positive where its positive end is on top.", "in_order": [{"state": "the surface before the step", "is": "a minimum", "stiff_vibrations_per_cm": [2157, 2160], "bonded_neighbours_Å": {"Si11": "Si27 2.33, Si23 2.33, Si12 2.40", "Ge15": "Si31 2.39, Si27 2.39, Si16 2.46"}, "loewdin_charges_e": {"Si11": 0.03, "Ge15": -0.05, "mean of all atoms": 0.04}, "moments_muB": {"cell": 0.0, "Si11": 0.56, "Ge15": -0.52}, "gap_eV": {"r²SCAN+rVV10": 1.06, "HSE06-D3(BJ)": 1.41}, "band_edges_from_the_vacuum_eV": {"r²SCAN+rVV10": {"highest_filled": -5.13, "lowest_empty": -4.07}, "HSE06-D3(BJ)": {"highest_filled": -5.3, "lowest_empty": -3.88}}, "dipole_e_Å": 0.19}, {"state": "the arriving gas", "is": "a molecule of SiCl₄", "lengths_Å": {"Si159–Cl160": 2.02}, "bonded_neighbours_Å": {"Si159": "Cl160 2.02, Cl161 2.02, Cl162 2.02, Cl163 2.02", "Cl160": "Si159 2.02"}, "loewdin_charges_e": {"Si159": 1.19, "Cl160": -0.2, "mean of all atoms": 0.08}, "homo_lumo_gap_eV": {"r²SCAN+rVV10": 7.08, "HSE06-D3(BJ)": 7.89}}, {"state": "the path's start", "is": "a minimum", "energy_eV": -0.34, "lengths_Å": {"Si159–Ge15": 3.89, "Cl160–Si11": 3.85, "Si159–Cl160": 2.03}, "stiff_vibrations_per_cm": [2153, 2162], "bonded_neighbours_Å": {"Si11": "Si27 2.33, Si23 2.34, Si12 2.40", "Ge15": "Si27 2.39, Si31 2.39, Si16 2.45", "Si159": "Cl162 2.02, Cl161 2.02, Cl163 2.02, Cl160 2.03", "Cl160": "Si159 2.03"}, "loewdin_charges_e": {"Si11": 0.02, "Ge15": -0.07, "Si159": 1.17, "Cl160": -0.19, "mean of all atoms": 0.04}, "moments_muB": {"cell": 0.0, "Si11": 0.54, "Ge15": -0.47}, "gap_eV": {"r²SCAN+rVV10": 1.04, "HSE06-D3(BJ)": 1.4}, "dipole_e_Å": 0.24}, {"state": "the saddle", "is": "a saddle", "energy_eV": 0.04, "lengths_Å": {"Si159–Ge15": 2.86, "Cl160–Si11": 3.65, "Si159–Cl160": 2.07}, "angles_deg": {"Cl160–Si159–Ge15": 81, "Si159–Cl160–Si11": 121}, "imaginary_wavenumber_per_cm": 68, "stiff_vibrations_per_cm": [2167, 2171], "bonded_neighbours_Å": {"Si11": "Si27 2.28, Si23 2.31, Si12 2.39", "Ge15": "Si27 2.42, Si31 2.43, Si16 2.47, Si159 2.86", "Si159": "Cl161 2.06, Cl163 2.06, Cl160 2.07, Cl162 2.08, Ge15 2.86", "Cl160": "Si159 2.07"}, "loewdin_charges_e": {"Si11": 0.21, "Ge15": -0.15, "Si159": 1.08, "Cl160": -0.21, "mean of all atoms": 0.04}, "gap_eV": {"r²SCAN+rVV10": 0.8, "HSE06-D3(BJ)": 1.1}, "dipole_e_Å": -0.4}, {"state": "the path's end", "is": "a minimum", "energy_eV": -2.45, "lengths_Å": {"Si159–Ge15": 2.37, "Cl160–Si11": 2.08, "Si159–Cl160": 4.03}, "stiff_vibrations_per_cm": [2167, 2173], "bonded_neighbours_Å": {"Si11": "Cl160 2.08, Si23 2.34, Si27 2.35, Si12 2.42", "Ge15": "Si159 2.37, Si27 2.40, Si31 2.41, Si16 2.45", "Si159": "Cl161 2.04, Cl162 2.05, Cl163 2.05, Ge15 2.37", "Cl160": "Si11 2.08"}, "loewdin_charges_e": {"Si11": 0.37, "Ge15": -0.13, "Si159": 0.94, "Cl160": -0.24, "mean of all atoms": 0.04}, "gap_eV": {"r²SCAN+rVV10": 1.97, "HSE06-D3(BJ)": 2.42}, "dipole_e_Å": -0.13}]}, "structures": {"about": "Positions in Å of the reacting groups and the atoms that hold them, with the vacuum along +z. The slab is periodic in its plane, so two bonded atoms may be printed a cell apart. The minima and saddles are r²SCAN+rVV10's.", "the path's start": "Si11 8.42 7.67 14.93; Si12 10.82 7.68 14.98; Ge15 8.41 11.54 14.99; Si16 10.86 11.54 14.99; Si23 7.79 5.75 13.76; Si27 7.76 9.58 13.78; Si31 7.79 13.48 13.75; Si159 8.06 11.31 18.85; Cl160 9.03 9.68 18.15; Cl161 6.21 11.41 18.04; Cl162 7.90 11.16 20.86; Cl163 9.10 12.99 18.40", "the saddle": "Si11 8.53 7.74 14.57; Si12 10.89 7.70 14.95; Ge15 8.41 11.56 15.25; Si16 10.87 11.54 15.00; Si23 7.76 5.72 13.73; Si27 7.74 9.74 13.81; Si31 7.81 13.44 13.82; Si159 7.98 11.33 18.06; Cl160 8.93 9.51 17.74; Cl161 6.00 11.50 17.51; Cl162 7.73 11.18 20.12; Cl163 9.14 13.03 18.01", "the path's end": "Si11 8.40 7.63 14.95; Si12 10.81 7.68 15.00; Ge15 8.44 11.53 15.04; Si16 10.89 11.54 14.97; Si23 7.80 5.74 13.72; Si27 7.78 9.58 13.78; Si31 7.79 13.48 13.80; Si159 7.95 11.44 17.35; Cl160 7.54 7.46 16.84; Cl161 6.05 10.80 17.75; Cl162 9.27 10.19 18.29; Cl163 8.18 13.28 18.22"}, "run_times": ["relaxations with the learned potential PET-MAD and D3(BJ) (158 atoms): 27 s on 8 vCPUs (Intel Xeon).", "r²SCAN+rVV10 relaxation in our DFT code, with the learned potential PET-MAD choosing the steps, 8 runs (158 to 163 atoms): 55 to 991 s each on 16 vCPUs (AMD EPYC, Intel Xeon).", "r²SCAN+rVV10 single point in our DFT code, with a search for lower electronic states, 10 runs (158 to 163 atoms): 135 to 673 s each on 16 vCPUs (AMD EPYC, AMD EPYC 9755, Intel Xeon).", "search for the step's paths with the learned potential PET-MAD and D3(BJ) (163 atoms): 3,278 s on 16 vCPUs (AMD EPYC).", "r²SCAN+rVV10 relaxation of a molecule in our DFT code, with the learned potential PET-MAD choosing the steps (5 atoms): 13 s on 8 vCPUs (AMD EPYC).", "r²SCAN+rVV10 single point of a molecule in our DFT code, with a search for lower electronic states (5 atoms): 20 s on 8 vCPUs (AMD EPYC).", "r²SCAN+rVV10 search for saddles and their ends in our DFT code, with the learned potential PET-MAD choosing the steps (163 atoms): 3,400 s on 16 vCPUs (Intel Xeon).", "rev-vdW-DF2 single point of a molecule in our DFT code, with a search for lower electronic states (5 atoms): 12 s on 8 vCPUs (AMD EPYC).", "RPBE single point of a molecule in our DFT code, with a search for lower electronic states (5 atoms): 16 s on 8 vCPUs (Intel Xeon).", "HSE06-D3(BJ) single point of a molecule in our DFT code, with a search for lower electronic states (5 atoms): 14 s on 8 vCPUs (AMD EPYC).", "rev-vdW-DF2 single point in our DFT code, with a search for lower electronic states (158 atoms): 228 s on 16 vCPUs (AMD EPYC).", "RPBE single point in our DFT code, with a search for lower electronic states (158 atoms): 155 s on 16 vCPUs (AMD EPYC).", "HSE06-D3(BJ) single point in our DFT code, with a search for lower electronic states (158 atoms): 840 s on 16 vCPUs (Intel Xeon).", "rev-vdW-DF2 single points on 3 structures in our DFT code, with a search for lower electronic states (163 atoms): 488 s on 16 vCPUs (Intel Xeon).", "RPBE single points on 3 structures in our DFT code, with a search for lower electronic states (163 atoms): 481 s on 16 vCPUs (Intel Xeon).", "HSE06-D3(BJ) single points on 3 structures in our DFT code, with a search for lower electronic states (163 atoms): 2,773 s on 16 vCPUs (Intel Xeon).", "r²SCAN+rVV10 force constants by finite differences in our DFT code, 4 runs (158 to 163 atoms): 1,262 to 4,769 s each on 16 vCPUs (AMD EPYC, Intel Xeon).", "r²SCAN+rVV10 force constants by finite differences in our DFT code (5 atoms): 76 s on 8 vCPUs (AMD EPYC)."]}